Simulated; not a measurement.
{"material": "amorphous Al₅₇Hf₄₃ oxynitride with 50% N", "family": "amorphous high-κ oxides", "design": {"base": "Hf", "second": "Al", "second_percent": 57, "third": null, "third_percent": 0, "fourth": null, "fourth_percent": 0, "nitrogen": 50}, "nominal_atomic_percent": {"Al": 24.03, "Hf": 18.13, "N": 28.92, "O": 28.92}, "method": "One cell of this glass, which learned potentials quenched from the melt and DFT then relaxed. One cell's values scatter about the glass's. Springs kept the hot anions from pairing. So fast a quench leaves more disorder than a real glass has, and the composition may really crystallise or unmix. VASP then calculated the cells in r²SCAN+rVV10 at one k-point, without spin. A cell counts as relaxed if no force is over 0.15 eV/Å. A learned potential proposes how the ions follow a strain or a field, and directions in which it slides are pinned. That can leave one cell's modulus a fifth too high. The moduli are Voigt's averages, an upper bound. Neighbours are counted within 1.32 times the cation's usual distance to its three nearest anions, and their means are over the cations. The mean bond length averages each kind of bond's median. The formation energy is from the elements' crystals and molecules, whose runs had their own cutoff and k-meshes, with no correction. The electrons' responses are plain r²SCAN's. The spectrum is of independent electrons on a finer mesh, with the empty bands raised by HSE06's shift. Tauc's line is fitted where α is 30,000 to 200,000 per cm, and no gap is given where it ends well below the cells' lowest transitions. The index is at 633 nm, from ε∞ in a finite field, with that spectrum's dispersion.", "check_against_measurements": {"summary": "Against measurements on dense films and bulk glasses of oxides and oxynitrides, this method's mean error, and its root-mean-square error in a change, were: density 1% low and 5% (45 cases); Young's modulus 18% low and 21% (29 cases); index 1% high and 3% (34 cases); dielectric constant κ 3% low and 37% (76 cases); Tauc gap 13% low and 23% (31 cases, and 1 with no value). Over amorphous materials of all sorts, they were 1% high and 2% for 50 bond lengths, and 1% high and 13% for 53 coordination numbers. No formation energy or thermal conductivity was compared.", "properties": {"density": {"bar": "met", "least_change_taken_as_resolved": "12%"}, "Young's modulus": {"bar": "missed, with an error in a change of 21% (23% among films), against a bar of 11% and 64% for predicting no change", "least_change_taken_as_resolved": "26%"}, "refractive index": {"bar": "missed, with an error in a change of 4.1% among films, against a bar of 3.5% and 19% for predicting no change", "least_change_taken_as_resolved": "7%"}, "dielectric constant κ": {"bar": "missed, with an error in a change of 37% (45% among films), against a bar of 15% and 90% for predicting no change", "least_change_taken_as_resolved": "57%"}, "Tauc gap": {"bar": "missed, with an error in a change of 23%, against a bar of 9% and 39% for predicting no change", "least_change_taken_as_resolved": "26%"}, "mean bond length": {"bar": "missed, with an error in a change of 2.7% among films, against a bar of 2% and 22% for predicting no change", "least_change_taken_as_resolved": "4%"}, "mean coordination number": {"bar": "missed, with an error in a change of 13% (15% among films), against a bar of 10% and 69% for predicting no change", "least_change_taken_as_resolved": "17%"}}}, "atoms_in_the_cell": {"Al": 24, "Hf": 19, "N": 30, "O": 29}, "density_g_per_cm3": 6.771, "youngs_modulus_gpa": 173.935, "mean_coordination": 4.837, "mean_bond_length_angstrom": 1.994, "formation_energy_ev_per_atom": -2.399, "static_dielectric_constant": 18.736, "refractive_index": 2.21, "tauc_gap_ev": 3.758, "bulk_modulus_gpa": 129.492, "shear_modulus_gpa": 68.149, "electronic_dielectric_constant": 4.655, "hse06_gap_between_levels_at_gamma_ev": 3.537, "failures": [], "structure_from_the_learned_potential": {"cubic_cell_side_angstrom": 10.662, "positions_angstrom": {"Al": [[6.813, 1.764, 9.34], [7.275, 3.125, 6.908], [3.622, 2.425, 3.348], [6.949, 9.293, 8.872], [6.277, 5.087, 9.604], [4.528, 6.043, 3.172], [7.554, 2.007, 1.208], [1.275, 3.547, 8.6], [7.192, 6.87, 7.07], [1.809, 2.544, 0.887], [4.459, 7.469, 8.469], [10.416, 9.442, 5.585], [2.897, 10.587, 5.348], [5.439, 8.818, 5.924], [8.873, 9.735, 2.613], [9.24, 5.297, 5.13], [7.651, 0.143, 6.487], [4.863, 3.301, 1.199], [4.11, 9.065, 3.074], [1.069, 9.132, 3.069], [10.207, 1.67, 6.463], [4.386, 10.408, 8.427], [7.72, 8.098, 4.302], [10.012, 1.505, 10.258]], "Hf": [[10.197, 4.43, 0.489], [1.046, 6.639, 8.247], [9.764, 9.295, 8.353], [1.812, 0.777, 8.653], [9.516, 2.443, 3.107], [1.204, 5.648, 2.835], [6.185, 0.788, 3.82], [6.502, 3.853, 4.307], [6.331, 8.026, 0.936], [8.045, 5.622, 2.32], [9.631, 7.552, 0.331], [4.596, 0.466, 0.733], [4.644, 2.211, 6.512], [2.41, 8.61, 0.191], [2.301, 7.738, 5.461], [4.261, 5.46, 6.474], [9.206, 4.458, 8.332], [1.404, 3.606, 5.592], [3.113, 5.507, 0.237]], "N": [[3.896, 9.02, 4.933], [10.29, 3.173, 9.473], [8.555, 3.595, 1.541], [3.385, 2.015, 1.573], [7.257, 3.591, 8.745], [0.079, 0.133, 9.322], [9.493, 0.004, 6.611], [3.22, 10.324, 9.886], [1.16, 2.189, 7.199], [8.48, 3.909, 4.164], [8.16, 0.896, 2.759], [5.294, 9.001, 7.771], [3.933, 1.322, 4.791], [1.44, 4.311, 1.205], [2.994, 6.951, 7.336], [3.824, 7.367, 10.177], [9.882, 5.939, 9.617], [0.324, 8.142, 6.919], [7.067, 6.15, 0.461], [10.022, 6.054, 1.87], [7.677, 8.318, 2.378], [5.573, 2.655, 2.995], [5.784, 6.191, 8.11], [8.409, 8.699, 9.946], [5.268, 10.292, 2.454], [5.934, 1.972, 0.349], [1.312, 9.91, 4.751], [6.7, 1.663, 5.852], [3.479, 6.118, 4.681], [5.755, 4.007, 6.187]], "O": [[5.892, 9.656, 10.341], [2.145, 2.396, 9.769], [9.213, 9.179, 4.308], [0.29, 5.078, 4.683], [8.588, 6.583, 4.194], [0.709, 8.102, 9.802], [2.079, 6.885, 1.408], [0.507, 4.818, 7.313], [1.157, 7.498, 3.776], [4.808, 4.397, 10.369], [9.041, 2.967, 6.813], [3.193, 3.783, 6.722], [0.142, 1.889, 1.256], [4.038, 4.823, 2.007], [7.347, 0.298, 8.264], [5.078, 1.422, 8.353], [0.027, 2.204, 4.774], [7.917, 8.476, 7.441], [6.401, 7.361, 5.516], [8.303, 1.322, 10.435], [2.354, 3.555, 3.855], [2.597, 9.419, 2.133], [8.455, 5.649, 6.713], [3.142, 0.117, 7.136], [2.082, 5.049, 9.237], [10.429, 9.256, 1.842], [4.79, 7.594, 2.359], [6.203, 5.552, 3.389], [6.776, 9.796, 5.166]]}}, "structure_relaxed_by_dft": {"cubic_cell_side_angstrom": 10.648, "positions_angstrom": {"Al": [[6.806, 1.743, 9.351], [7.233, 3.106, 6.936], [3.613, 2.466, 3.348], [6.915, 9.272, 8.833], [6.266, 5.072, 9.605], [4.553, 6.055, 3.143], [7.547, 1.999, 1.22], [1.278, 3.536, 8.582], [7.187, 6.851, 7.064], [1.803, 2.527, 0.891], [4.439, 7.453, 8.45], [10.404, 9.427, 5.584], [2.907, 10.587, 5.333], [5.436, 8.801, 5.901], [8.869, 9.728, 2.615], [9.241, 5.296, 5.12], [7.642, 0.163, 6.466], [4.861, 3.301, 1.205], [4.129, 9.032, 3.041], [1.081, 9.125, 3.067], [10.193, 1.677, 6.454], [4.4, 10.379, 8.466], [7.721, 8.077, 4.291], [9.994, 1.493, 10.255]], "Hf": [[10.189, 4.426, 0.479], [1.035, 6.635, 8.236], [9.723, 9.269, 8.35], [1.804, 0.765, 8.634], [9.535, 2.435, 3.086], [1.245, 5.623, 2.841], [6.149, 0.788, 3.81], [6.517, 3.828, 4.337], [6.421, 8.055, 0.864], [8.034, 5.583, 2.329], [9.64, 7.522, 0.347], [4.568, 0.475, 0.73], [4.597, 2.184, 6.543], [2.362, 8.6, 0.201], [2.294, 7.74, 5.439], [4.278, 5.468, 6.447], [9.183, 4.438, 8.319], [1.408, 3.619, 5.591], [3.115, 5.496, 0.229]], "N": [[3.91, 9.029, 4.905], [10.277, 3.158, 9.461], [8.545, 3.582, 1.526], [3.383, 2.024, 1.576], [7.245, 3.577, 8.756], [0.074, 0.111, 9.324], [9.487, 0.006, 6.604], [3.177, 10.303, 9.879], [1.164, 2.186, 7.184], [8.494, 3.924, 4.119], [8.147, 0.905, 2.773], [5.285, 8.98, 7.741], [3.911, 1.356, 4.785], [1.44, 4.298, 1.2], [2.98, 6.946, 7.307], [3.772, 7.369, 10.14], [9.868, 5.936, 9.594], [0.315, 8.132, 6.915], [7.036, 6.106, 0.488], [10.016, 6.041, 1.861], [7.669, 8.32, 2.388], [5.548, 2.677, 3.006], [5.786, 6.192, 8.119], [8.3, 8.656, 10.001], [5.268, 10.284, 2.427], [5.927, 1.967, 0.371], [1.325, 9.88, 4.758], [6.66, 1.671, 5.846], [3.484, 6.136, 4.656], [5.744, 4.013, 6.211]], "O": [[5.816, 9.699, 10.252], [2.134, 2.376, 9.755], [9.21, 9.164, 4.307], [0.306, 5.102, 4.692], [8.584, 6.57, 4.183], [0.666, 8.095, 9.77], [2.066, 6.878, 1.397], [0.497, 4.802, 7.301], [1.164, 7.487, 3.75], [4.789, 4.375, 10.343], [8.998, 2.941, 6.803], [3.198, 3.79, 6.703], [0.138, 1.87, 1.275], [4.04, 4.826, 2.0], [7.367, 0.28, 8.249], [5.102, 1.404, 8.382], [0.031, 2.215, 4.769], [7.917, 8.444, 7.451], [6.4, 7.347, 5.509], [8.286, 1.294, 10.437], [2.337, 3.603, 3.831], [2.607, 9.407, 2.128], [8.448, 5.637, 6.702], [3.192, 0.168, 7.122], [2.08, 5.034, 9.217], [10.429, 9.252, 1.838], [4.825, 7.587, 2.314], [6.203, 5.526, 3.411], [6.774, 9.787, 5.152]]}}, "run_times": ["melt and quench on the learned potential PET-MAD-S 1.6 (with VASP's single points, to correct its pressure), 6 runs (97 to 102 atoms): 6,168 to 13,751 s each on 4 vCPUs (AMD EPYC).", "r²SCAN+rVV10 relaxation in VASP, 6 runs (97 to 102 atoms): 316 to 778 s each on 16 vCPUs (AMD EPYC).", "r²SCAN response to a field in VASP, 4 runs (97 to 102 atoms): 1,249 to 1,482 s each on 16 vCPUs (AMD EPYC, Intel Xeon).", "r²SCAN+rVV10 force constants in VASP, 4 runs (97 to 102 atoms): 567 to 857 s each on 16 vCPUs (AMD EPYC).", "r²SCAN+rVV10 elastic constants in VASP, 6 runs (97 to 102 atoms): 689 to 1,421 s each on 16 vCPUs (AMD EPYC, Intel Xeon).", "HSE06 levels in VASP, 4 runs (97 to 102 atoms): 136 to 161 s each on 16 vCPUs (AMD EPYC, Intel Xeon).", "r²SCAN optical spectrum in VASP, 4 runs (97 to 102 atoms): 445 to 796 s each on 16 vCPUs (AMD EPYC)."]}